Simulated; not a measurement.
{"formula": "Mg2HfO4", "space_group": "C2/m", "property": "point defect", "of": {"defect": "Hf vacancy"}, "method": {"name": "r²SCAN supercell at one k-point, searched from several starting structures in PBEsol, corrected for its size, and set against HSE06's band edges", "program": "VASP 6.6.1, with our DFT code for the band edges and the permittivity, and pydefect 0.10.1 for the correction"}, "notes": ["Charges from +4 to −4 were calculated, in a supercell of 63 atoms whose images lie 9.8 Å apart. There, at one mean-value k-point, away from Γ, VASP relaxed 75 defect structures with PBEsol, and then, with r²SCAN, the best at each charge that the defect held. A relaxation stops, often at its first step in the second functional, once it is predicted to gain under 4 meV more in the first or 8 meV in the second, and that gain is counted. One that runs out of steps may have up to 50 meV left. The size correction (after Kumagai and Oba) uses a static permittivity of 5.6 to 19.1 by axis.", "Each charge's spin was chosen at a k-point that splits degenerate levels, and in PBEsol unless another came close there, so a higher one may be the true one. Only the nearest neighbours are listed, so longer bonds may be left out.", "The remaining notes are on the crystal's structure and ground state.", "The gap in r²SCAN is typically 20 to 30% too narrow, by our tests."], "caution": "Some of these results are doubtful; see the notes after them.", "structure": {"cell": {"a": 10.979, "b": 3.302, "c": 5.133, "beta": 106.39}, "sites": [["Mg", "4i", 0.3538, 0, 0.4777], ["Hf", "2a", 0, 0, 0], ["O", "4i", 0.1628, 0, 0.3217], ["O", "4i", 0.4478, 0, 0.2057]], "relaxed_in": "r²SCAN", "starting_structure": "a calculated one from the Alexandria database"}, "values": {"stable_charges": null, "transition_levels": null, "formation_energy_with_fermi_level_at_valence_band_top_eV": null, "formation_energy_with_fermi_level_in_mid_gap_eV": null}, "ground_state": {"method": "r²SCAN", "program": "our DFT code", "energy_above_hull_meV_per_atom": 90, "magnetic_order": "none"}, "notes_on_the_results": {"notes": ["The band edges are HSE06's, by our DFT code, 5.5 eV apart. Aligned by the mean electrostatic potential, HSE06's valence-band top lies 0.76 eV below r²SCAN's, and its conduction-band bottom 0.26 eV above r²SCAN's, whose gap is 4.46 eV with the supercell's settings. These values leave out spin–orbit coupling, which hardly changes the ground state's gap. Unless it is said below, a deep level stays put while those edges move, so its depth changes by that edge's shift.", "The defect's levels aren't settled, since at a charge of −3 a run didn't finish or didn't settle.", "The study goes on without counting those runs of the defect, so none of the numbers below is settled. As the Fermi level rises through the gap, the defect's charge goes from +3 to +2, then +1, then 0, then −3, then −4. (+3/+2) lies 0.42 eV above the valence-band top and 5.07 eV below the conduction-band bottom. (+2/+1) lies 0.46 eV above the valence-band top and 5.02 eV below the conduction-band bottom. (+1/0) lies 1.20 eV above the valence-band top and 4.28 eV below the conduction-band bottom. (0/−3) isn't settled: at a charge of −1, a further hole may well be held like the one before it, but this method can't show by how much. The charge of 0 may not be stable at all, since the state at a charge of −2 may lie lower. (−3/−4) lies 4.07 eV above the valence-band top and 1.42 eV below the conduction-band bottom: its hole traps itself on a single O (one with 3 Mg neighbours). That comes from the closed shell's own orbital, counted from the band edge, which avoids the self-interaction that spreads such a carrier. This level moves with that edge, so HSE06's shift is no part of its depth.", "At a charge of −4, its 6 nearest O (at first 2.06 to 2.12 Å away) move by 0.1 to 0.4 Å outwards. At a charge of 0, one O atom nearby moves 2.8 Å, into the empty site, and then has 2 O at 1.49 to 1.57 Å. At a charge of +1, with one unpaired electron and 62% of the atoms' spin on two O, one O atom nearby moves 2.6 Å, into the empty site, and then has 2 O at 1.45 Å. At a charge of +2, with two unpaired electrons and 91% of the atoms' spin on four O, one O atom nearby moves 1.3 Å towards the site, and then has 1 O at 1.33 Å, while one other O atom moves 1.3 Å, and 4 atoms have between them formed 2 O–O bonds of 1.33 to 1.38 Å. At a charge of +3, with one unpaired electron and 80% of the atoms' spin on two O, one O atom nearby moves 1.6 Å towards the site, and then has 2 O at 1.44 Å, while one other O atom moves 1.1 Å, and 5 atoms have between them formed 3 O–O bonds of 1.37 to 1.44 Å. At a charge of −3 the defect has the trapped hole. 85% of its orbital is on one O. The O's 3 bonds to Mg, of 1.87 Å, lengthen by between 0.09 and 0.11 Å.", "Formation energy, not settled: 5.15 eV with the Fermi level in mid-gap (5.95 eV at the valence-band top and −4.50 eV at the conduction-band bottom), under the conditions of growth that favour the defect most, with a chemical potential, counted from the element at 0 K, of −9.21 eV for Hf, in equilibrium with O₂ gas at 1000 K and 1 bar and solid HfO₂ from the Materials Project. Under the conditions that favour it least, it costs 9.14 eV more. Where the energy is below zero, the defect would form until it had moved the Fermi level. These energies put the crystal 90 meV per atom above its competing phases of other formulas, so it is taken as level with them, which narrows the chemical potentials' range or fixes them.", "At a charge of −3 the defect can capture an electron from the conduction-band bottom, which frees 1.42 eV. Its luminescence isn't settled, since its levels aren't, so these numbers are only for information. The atoms then move, by 1.8 amu^½ Å in mass-weighted distance, and give 0.95 eV to phonons, so the emission peaks at 0.47 eV. Of that relaxation, 0.25 eV is the correction for the cell's size, mostly for the ions' polarisation beyond it. The motion and its forces are only those within the cell. By the forces that set off that motion, the phonons' mean energy is 65 meV, and so the Huang–Rhys factor is 15. That makes the band 0.59 eV wide at half its height in the cold, and 0.64 eV at 300 K. The two states' parabolas cross 0.06 eV up, which is the classical barrier to capture without light. Any error in HSE06's gap passes into these energies.", "At a charge of −2 or above, the vacancy's holes can bond the anions around it in many ways. So further starting structures brought those anions together, or moved one towards the empty site. The most promising new structures, if any, were also relaxed in r²SCAN, and count where it finds them clearly lower. A still lower one isn't ruled out. The spin isn't settled, since with no unpaired electrons the charge of +2 lies only about 0.08 eV higher than with two.", "These further numbers aren't settled. States at a charge of −1 and −2 aren't counted, since this method can't put a further, loosely held hole on the same footing as the trapped first one. If they are counted, then by r²SCAN's own states, at +4, +3, +2, +1, 0, −1, −2 and −4, without the trapped one, (0/−1) lies 1.66 eV above the valence-band top, (−1/−2) lies 1.70 eV above the valence-band top and (−2/−4) lies 2.46 eV below the conduction-band bottom."], "on_the_method": {"known_error": "This sort of defect wasn't checked systematically, but donors' levels deeper than 0.1 eV were 0.4 eV from measured ones on average, and anion vacancies' 0.6 eV; formation energies were 0.5 eV off for Schottky and Frenkel pairs, nearly all in halides, and a like calculation of neutral oxygen vacancies was 0.8 eV off."}}, "run_times": {"this_property": ["Our DFT code, r²SCAN single point (7 atoms, 120 k-points): 6 s on 4 vCPUs (AMD EPYC).", "Our DFT code, HSE06 single point with band energies (7 atoms, 72 k-points, bands at 1 k-point): 24 s on 16 vCPUs (AMD EPYC).", "Our DFT code, r²SCAN single point with band energies (7 atoms, 225 k-points, bands at 4 k-points): 8 s on 4 vCPUs (AMD EPYC).", "Our DFT code, r²SCAN DFPT Γ-point phonons, permittivity and Born charges with their ground state (7 atoms, 120 k-points, further k-points of its own for the field's response): 14 s on 16 vCPUs (AMD EPYC).", "pydefect, finite-size charge corrections, 77 runs: 2 to 4 s each on 4 vCPUs, summing to 2.9 min.", "Its runs, timed or not, include those on the perfect crystal, and any on an element, but not those behind its hull of competing phases."]}}